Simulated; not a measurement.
{"formula": "GeSb4Se7", "space_group": "P-3m1", "property": "refractive index and optical absorption", "method": {"name": "r²SCAN+rVV10 by independent particles, moved to HSE06's gap, without excitons, local fields, phonons or spin–orbit coupling", "program": "dft", "known_error": "In our tests on 54 crystals with direct gaps over 1.2 eV, it missed the refractive index measured below the gap by 3% on average, while Abbe numbers were about a quarter too high, and absorption near the edge was often only half the measured."}, "notes": ["Local fields would lower the index and the absorption most for light polarised perpendicular to its layers. In our tests on four layered semiconductors, that index less the one within the layers was 0.2 to 0.6 too high, so a large birefringence may be half the real one, and a small one many times too small or of the wrong sign. If p, d or f levels of Sb form a band edge, spin–orbit coupling mixes them, which can brighten a weak or forbidden transition, though not one that parity forbids, and can shrink the spread between polarisations.", "The remaining notes are on the crystal's structure and ground state.", "The ground state's two gaps alone don't show whether spin–orbit coupling has inverted the bands."], "caution": "Some of these results are doubtful; see the notes after them.", "structure": {"cell": {"a": 4.017, "c": 22.573}, "sites": [["Ge", "1a", 0, 0, 0], ["Sb", "2d", "1/3", "2/3", 0.1544], ["Sb", "2d", "1/3", "2/3", 0.4166], ["Se", "1b", 0, 0, 0.5], ["Se", "2c", 0, 0, 0.2228], ["Se", "2d", "1/3", "2/3", 0.6521], ["Se", "2d", "1/3", "2/3", 0.9298]], "relaxed_in": "r²SCAN+rVV10", "starting_structure": "a calculated one from the Alexandria database"}, "values": {"refractive_index_at_long_wavelengths": 5.07, "electronic_permittivity": 25.7, "refractive_index_at_589_nm": 6.09, "refractive_index_at_589_nm_by_polarisation": {"across c": 6.12, "along c": 6.4}, "birefringence_at_long_wavelengths": 0.335, "birefringence_at_589_nm": 0.287, "abbe_number": null, "onset_of_direct_absorption_at_1_per_μm_eV": 0.78, "onset_above_band_gap_eV": 0.39, "onset_of_direct_absorption_at_10_per_μm_eV": 1.26, "direct_absorption_at_589_nm_per_μm": 76, "efficiency_of_an_ideal_solar_cell_0.5_μm_thick_by_direct_absorption_percent": 7.8}, "ground_state": {"method": "r²SCAN+rVV10", "program": "dft", "energy_above_hull_meV_per_atom": 25, "magnetic_order": "none"}, "notes_on_the_results": {"notes": ["Every transition is moved up by 0.16 eV, which makes the least direct gap 0.39 eV, as in HSE06. That is also its band gap.", "The transition across r²SCAN+rVV10's least direct gap, at A, is weak: its Kane energy 2|p|²/m is 0.44 eV, as a mean over polarisations (0.00 across c and 1.3 along c). The first transition at that point whose mean Kane energy is 1 eV or more lies 0.72 eV higher.", "Direct absorption that is under 1 per μm, but can still matter in a thick piece, begins at the least direct gap of 0.39 eV.", "Some polarisation reaches 1 per μm at 0.71 eV, and at 0.80 eV all of them do, a spread of 0.09 eV. By axis, it is first reached at 0.80 eV across c and 0.71 eV along c.", "Up to 7 eV, the mean ε₂, smoothed, has a peak of 40 at 2.6 eV.", "Light of 589 nm lies above the direct gap, so the index there is the real part of a complex one, which we haven't tested and which can change fast with the wavelength. The mean index doesn't rise from 656 nm to 486, where it is 6.56 and 4.97, so it has no Abbe number.", "Sunlight (AM1.5G) offers 67.1 mA/cm² above the band gap of 0.39 eV, of which a film 500 nm thick on a mirror, with no reflection at its front, absorbs 59.1. With only the radiative loss of a perfect absorber with that gap, a film's efficiency would be 7.8%.", "Spin–orbit coupling, which is left out, narrows the least direct gap by 0.12 eV, and may move the onsets by as much. A solar cell's efficiency could be far from this one.", "Spin–orbit coupling may invert these bands, which would make this spectrum's edge false.", "The onsets share the error of HSE06's gap. In our tests on 27 semiconductors to which it gave under 1 eV, HSE06 missed the measured gap by 0.2 eV on average.", "The remaining notes are on the crystal's structure and ground state.", "In r²SCAN+rVV10, a gap as narrow as this crystal's is often half the real one, or less."]}, "run_times": {"this_property": ["HSE06 single point with band energies, 3 runs (12 atoms, 98 k-points): from 65 s (bands at 5 k-points) to 73 s (bands at 4 k-points) on 16 vCPUs (AMD EPYC), summing to 3.4 min.", "r²SCAN+rVV10 single point with independent-particle optics, 2 runs (12 atoms, 144 k-points): 31 s (1 k-point for the optics, 16 empty bands) and 5.6 min (58 empty bands) on 4 vCPUs (AMD EPYC).", "Together these used 79 vCPU-minutes."]}}